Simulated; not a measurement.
{"material": "Cu₃Sn with Bi on 1 of 10 Sn sites", "family": "alloyed compounds of solder joints and wire bonds", "design": {"compound": "Cu3Sn", "pad_additive": "none", "pad_percent": 20, "solder_additive": "Bi", "solder_percent": 10}, "formula": "Cu30Sn9Bi", "started_from": "a measured structure of the plain compound (Müller and Lidin, Acta Crystallographica B, 2014; Crystallography Open Database 2310774)", "space_group_of_that_start": "Cmcm", "method": "r²SCAN, at 0 K, with the cell and atoms relaxed and without spin–orbit coupling", "check_against_measurements": {"summary": "For plain compounds the change of volume passed its check against diffraction, where differences between two missed by 1.6 percentage points (root mean square, 106 crystals), or 2.1 for those of Fe and Co (19). So did an additive's effect on it in alloys without Fe or Co, missing by 0.8 in 10 series. The heat was compared with calorimetry on 52 crystals, and on 11 additions, whose effects it missed by 3.7 kJ for each mole of atoms, against a bar of 2.5, and the energy above rivals is unchecked.", "properties": {"change of volume": {"bar": "missed, with an error in an additive's effect of 1.01 percentage points in alloys with Fe or Co, the only ones that missed, against a bar of 1 and 1.7 for predicting no change", "least_change_taken_as_resolved": "2.2 percentage points"}, "heat of reaction": {"bar": "missed, with an error in a change of 11 kJ for each mole of atoms, against a bar of 8 and 27 for predicting no change", "least_change_taken_as_resolved": "11.1 kJ/mol of atoms"}}}, "warnings": "The compound is in the lowest of the ordered structures that were tried, which isn't always the one that is known, and it may form only when hot or under pressure. Most measured compounds of Cu, Ni, Fe and Co give out more heat than is calculated, so a positive heat needn't mean that one doesn't form. The rivals are the elements and a list of binary compounds, calculated in the same way, with no solid solutions or ternary compounds. Phonons aren't tested.", "volume_change_on_forming_from_the_solid_elements_percent": -9.56, "heat_of_formation_kJ_per_mole_of_atoms": 2.13, "energy_above_its_rivals_kJ_per_mole_of_atoms": 4.38, "rivals_lowest_mixture_by_shares_of_the_atoms": {"Cu": 0.525, "Bi": 0.025, "CuSn": 0.45}, "largest_move_of_an_atom_on_relaxing_angstrom": 0.34, "largest_strain_of_the_cells_shape_percent": 1.5, "passes_the_test_of_stability": true, "test_of_stability": "On relaxing, no atom moves by over 0.6 Å and the cell's shape strains by at most 12%. The crystal also lies at most 5 kJ for each mole of atoms above its rivals, or, if the compound without additives already lies above its own rivals, at most 5 kJ more than that.", "volume_cubic_angstrom_per_atom": 14.202, "density_g_per_cm3": 9.306, "structure_before_relaxing": {"cell_angstrom": [[4.3274, 0.0, 0.0], [0.0, 2.7564, 23.864], [0.0, -2.7564, 23.864]], "symbols": ["Cu", "Cu", "Cu", "Cu", "Cu", "Cu", "Cu", "Cu", "Cu", "Cu", "Cu", "Cu", "Cu", "Cu", "Cu", "Cu", "Cu", "Cu", "Cu", "Cu", "Cu", "Cu", "Cu", "Cu", "Cu", "Cu", "Cu", "Cu", "Cu", "Cu", "Bi", "Sn", "Sn", "Sn", "Sn", "Sn", "Sn", "Sn", "Sn", "Sn"], "fractional_positions": [[0.0, 0.9691, 0.9691], [0.5, 0.0309, 0.0309], [0.0, 0.8696, 0.8696], [0.5, 0.1304, 0.1304], [0.0, 0.7692, 0.7692], [0.5, 0.2308, 0.2308], [0.0, 0.6692, 0.6692], [0.5, 0.3308, 0.3308], [0.0, 0.5686, 0.5686], [0.5, 0.4314, 0.4314], [0.0, 0.7775, 0.2545], [0.5, 0.2225, 0.7455], [0.5, 0.7455, 0.2225], [0.0, 0.2545, 0.7775], [0.0, 0.1693, 0.6625], [0.5, 0.8307, 0.3375], [0.5, 0.3375, 0.8307], [0.0, 0.6625, 0.1693], [0.0, 0.0683, 0.5631], [0.5, 0.9317, 0.4369], [0.5, 0.4369, 0.9317], [0.0, 0.5631, 0.0683], [0.0, 0.968, 0.464], [0.5, 0.032, 0.536], [0.5, 0.536, 0.032], [0.0, 0.464, 0.968], [0.0, 0.8673, 0.3651], [0.5, 0.1327, 0.6349], [0.5, 0.6349, 0.1327], [0.0, 0.3651, 0.8673], [0.0, 0.4662, 0.4662], [0.5, 0.5338, 0.5338], [0.0, 0.3662, 0.3662], [0.5, 0.6338, 0.6338], [0.0, 0.2661, 0.2661], [0.5, 0.7339, 0.7339], [0.0, 0.1663, 0.1663], [0.5, 0.8337, 0.8337], [0.0, 0.0668, 0.0668], [0.5, 0.9332, 0.9332]]}, "structure_after_relaxing": {"cell_angstrom": [[4.2922, -0.0, -0.0], [-0.0, 2.7333, 24.2112], [-0.0, -2.7333, 24.2112]], "symbols": ["Cu", "Cu", "Cu", "Cu", "Cu", "Cu", "Cu", "Cu", "Cu", "Cu", "Cu", "Cu", "Cu", "Cu", "Cu", "Cu", "Cu", "Cu", "Cu", "Cu", "Cu", "Cu", "Cu", "Cu", "Cu", "Cu", "Cu", "Cu", "Cu", "Cu", "Bi", "Sn", "Sn", "Sn", "Sn", "Sn", "Sn", "Sn", "Sn", "Sn"], "fractional_positions": [[-0.0, 0.97272, 0.97272], [0.5, 0.03378, 0.03378], [0.0, 0.86725, 0.86725], [0.5, 0.13021, 0.13021], [-0.0, 0.76948, 0.76948], [0.5, 0.22963, 0.22963], [-0.0, 0.66999, 0.66999], [0.5, 0.32845, 0.32845], [0.0, 0.57067, 0.57067], [0.5, 0.42441, 0.42441], [0.0, 0.78412, 0.25293], [0.5, 0.21407, 0.76139], [0.5, 0.76139, 0.21407], [-0.0, 0.25293, 0.78412], [-0.0, 0.15519, 0.67004], [0.5, 0.82864, 0.34208], [0.5, 0.34208, 0.82864], [-0.0, 0.67004, 0.15519], [-0.0, 0.06845, 0.5606], [0.5, 0.93136, 0.43816], [0.5, 0.43816, 0.93136], [0.0, 0.5606, 0.06845], [-0.0, 0.96734, 0.46317], [0.5, 0.03104, 0.53594], [0.5, 0.53594, 0.03104], [-0.0, 0.46317, 0.96734], [-0.0, 0.86631, 0.36709], [0.5, 0.12113, 0.64369], [0.5, 0.64369, 0.12113], [-0.0, 0.36709, 0.86631], [0.0, 0.46485, 0.46485], [0.5, 0.53508, 0.53508], [-0.0, 0.36442, 0.36442], [0.5, 0.63499, 0.63499], [-0.0, 0.26516, 0.26516], [0.5, 0.734, 0.734], [-0.0, 0.16628, 0.16628], [0.5, 0.83235, 0.83235], [0.0, 0.0688, 0.0688], [0.5, 0.93474, 0.93474]]}, "additives_sites": "One ordered arrangement, the lowest that the learned potential PET-MAD found on relaxing candidates. It also gave the starting volume.", "unused_percentage": "Where the design's additive is \"none\", nothing is added, and the percentage beside it has no effect.", "run_times": ["search of arrangements with the learned potential PET-MAD (40 atoms): 30 s on 16 vCPUs (AMD EPYC).", "r²SCAN relaxation of the cell, 2 runs (40 atoms): 1,660 to 4,252 s each on 16 vCPUs (Intel Xeon).", "r²SCAN bands in the DFT code (40 atoms): 310 s on 16 vCPUs (Intel Xeon)."]}